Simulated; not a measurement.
{"formula": "La2IrIn", "space_group": "P4/mmm", "property": "Mössbauer parameters", "of": {"nucleus": "193Ir"}, "method": {"name": "r²SCAN", "program": "dft", "known_error": "These runs use's own PAW data, which differ from the ground state's."}, "notes": ["Spin–orbit coupling is left out, which can move the gradients at and beside Ir and In. In our tests it moved some heavy elements' by next to nothing, and Bi's in Bi₂Se₃ by over half."], "structure": {"cell": {"a": 3.593, "c": 8.427}, "sites": [["La", "2g", 0, 0, 0.2056], ["Ir", "1c", 0.5, 0.5, 0], ["In", "1d", 0.5, 0.5, 0.5]], "relaxed_in": "r²SCAN", "starting_structure": "a calculated one from the Alexandria database"}, "values": {"sites": {"Ir": {"isomer_shift_mm_per_s": 2.32, "quadrupole_splitting_mm_per_s": 1.1, "Vzz_1e21_V_per_m2": 7.16, "asymmetry": 0, "Vzz_axis": "along c"}}}, "ground_state": {"method": "r²SCAN", "program": "dft", "energy_above_hull_meV_per_atom": 107, "magnetic_order": "none"}, "notes_on_the_results": {"notes": ["The parameters are for atoms at rest. Velocities are for the γ ray of 73 keV. The splitting has the sign of eQVzz, for the ground level's tabulated quadrupole moment Q of +751 mb (Stone, IAEA, INDC(NDS)-0833, 2021).", "By Löwdin's projections in the DFT code, Ir's d orbitals hold 8.10 electrons, and dxy + dx²−y² − (dxz + dyz)/2 − dz² is +0.01, with z along the axis of Vzz. These counts move charge from anions to cations, so they compare only between sites with like neighbours, and to about 0.03 electron. A positive imbalance makes Vzz more positive, but uneven p orbitals, which aren't counted, often outweigh it.", "The isomer shift is against Ir metal, from the density at the nucleus by a straight line that is fitted to the measured shifts of 7 sites. So few sites make the known error itself unsure, and five of them are complex ions, which we calculated in salts of our own choice.", "The remaining notes are on the crystal's structure and ground state.", "Another structure of this formula, one from Alexandria in space group Cmcm, lies 103 meV per atom below the crystal."]}, "run_times": {"this_property": ["r²SCAN single point with electric field gradients (4 atoms, 9,216 k-points): 58 s on 4 vCPUs (Intel Xeon).", "r²SCAN single point with electric field gradients on a coarser k-mesh as a check (4 atoms, 3,584 k-points): 95 s on 4 vCPUs (Intel Xeon).", "r²SCAN single point (4 atoms, 1,960 k-points): 17 s on 4 vCPUs (Intel Xeon).", "Together these used 11 vCPU-minutes."]}}